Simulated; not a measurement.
{"formula": "Mg2Cd2TeSe3", "space_group": "C2", "property": "point defect", "of": {"defect": "F on Se's site", "site": ["Se", "4c", 0.25, 0.2359, 0.2595]}, "method": {"name": "HSE06 supercell at one k-point, with the atoms held where r²SCAN+rVV10 left them after a search in PBEsol, and corrected for its size", "program": "VASP 6.6.1, with our DFT code for the band gap and the permittivities, and pydefect 0.10.1 for the correction", "known_error": "Twenty donors' levels were 0.13 eV from measured ones on average, but the eight deeper than 0.1 eV were 0.3 off and the worst 1.2."}, "notes": ["Charges from +1 to −1 were calculated, in a supercell of 48 atoms whose images lie 11.5 Å apart. There, at one mean-value k-point, away from Γ, VASP relaxed 13 defect structures with PBEsol, and then, with r²SCAN+rVV10, the best at each charge that the defect held. A relaxation stops, often at its first step in the second functional, once it is predicted to gain under 4 meV more in the first or 8 meV in the second, and that gain is counted. One that runs out of steps may have up to 50 meV left. The size correction (after Kumagai and Oba) uses a static permittivity of 8.2 to 8.3 by axis. Of two sites it is on the one that is lowest at a charge of +1, by 0.20 eV in PBEsol. Its other charges were started only there, and on another site its levels may differ.", "Only the nearest neighbours are listed, so longer bonds may be left out.", "The remaining notes are on the crystal's structure and ground state.", "The gap in r²SCAN+rVV10 is typically 20 to 30% too narrow, by our tests.", "With spin–orbit coupling a gap in r²SCAN+rVV10 is usually too narrow, so it needn't be nearer the real one than the gap without."], "structure": {"cell": {"a": 13.672, "b": 6.128, "c": 6.129, "beta": 116.44}, "sites": [["Mg", "4c", 0.132, 0, 0.3975], ["Cd", "4c", 0.128, 0.4753, 0.8691], ["Te", "2a", 0, 0.7496, 0], ["Se", "2b", 0, 0.2245, 0.5], ["Se", "4c", 0.25, 0.2359, 0.2595]], "relaxed_in": "r²SCAN+rVV10", "starting_structure": "a calculated one from the Open Quantum Materials Database"}, "values": {"host_band_gap_eV": 2.38, "stable_charges": [1, -1], "transition_levels": [{"charges": "+1/-1", "above_valence_band_eV": 1.96, "below_conduction_band_eV": 0.42}]}, "ground_state": {"method": "r²SCAN+rVV10", "program": "our DFT code", "energy_above_hull_meV_per_atom": 49, "magnetic_order": "none"}, "notes_on_the_results": {"notes": ["VASP then ran HSE06 on three of the defect's structures and on the perfect cell, with the atoms held. Those are the states that were stable in r²SCAN or might become so, and the hybrid hasn't tested any other charge. The valence-band top is the perfect cell's highest level, moved by r²SCAN's step from its k-point to the true top, and the gap of 2.4 eV is HSE06's by our DFT code. These values leave out spin–orbit coupling, which narrows the ground state's gap by 0.15 eV.", "As the Fermi level rises through the gap, the defect's charge goes from +1 to −1. (+1/−1) lies 1.96 eV above the valence-band top and 0.42 eV below the conduction-band bottom. It takes more than one electron at once (negative U), and there the charge 0 lies 0.38 eV higher by a hydrogen-like estimate.", "Counting from the valence-band top, the study from r²SCAN+rVV10's energies, in the same gap, has (+1/−1) at 1.78 eV.", "At a charge of +1, it has 2 Mg at 1.91 Å, where Se had 2 Mg at 2.57 Å and 2 Cd at 2.67 Å (of which 2 Cd are now 4.03 to 4.10 Å away), and lies 1.0 Å off the site, and 2 Cd atoms have moved 0.7 to 0.8 Å away from the defect's site. At a charge of −1, it has 2 Mg at 1.90 Å, where Se had 2 Mg at 2.57 Å and 2 Cd at 2.67 Å (of which 2 Cd are now 3.28 to 3.35 Å away), and lies 1.4 Å off the site, and 2 Cd atoms have moved 0.7 to 0.8 Å towards the defect's site."]}, "run_times": {"this_property": ["Our DFT code, r²SCAN single point, 2 runs (8 atoms): 8 s (36 k-points) and 30 s (200 k-points) on 4 vCPUs.", "Our DFT code, r²SCAN single point with band energies (8 atoms, 36 k-points, bands at 106 k-points): 9 s on 16 vCPUs (AMD EPYC).", "Our DFT code, r²SCAN single point with band energies, 2 runs (8 atoms): 8 s (75 k-points, bands at 4 k-points) and 13 s (36 k-points, bands at 5 k-points) on 4 vCPUs.", "Our DFT code, HSE06 single point (8 atoms, 48 k-points): 44 s on 16 vCPUs (AMD EPYC).", "Our DFT code, r²SCAN DFPT Γ-point phonons, permittivity and Born charges with their ground state (8 atoms, 72 k-points, 7×7×7 k-mesh for the density and further k-points of its own for the field's response): 2.6 min on 16 vCPUs (AMD EPYC).", "pydefect, finite-size charge corrections, 17 runs: 2 to 3 s each on 4 vCPUs (AMD EPYC), summing to 49 s.", "Its runs, timed or not, include those on the perfect crystal, and the semilocal search for the defect's structures."]}}